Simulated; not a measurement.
{"formula": "K3AgF7", "space_group": "Cm", "property": "relaxed structure and formation energy", "method": {"name": "r²SCAN", "program": "dft", "known_error": "On oxides and halides in our tests, it missed measured formation enthalpies by 0.07 eV per atom and volumes by 1% on average. Its competing phases and elements may have used any of our builds. Put on one zero, their energies agreed within 0.13 meV per atom in nine of ten, but about one magnetic run in fifty ended in another state."}, "notes": ["The hull is built from a list of measured and predicted phases of these elements, in the same method. Most of those were relaxed by a learned potential and then loosely by DFT, which in a few left the potential's cell as it was.", "In our tests the cohesive energies of 22 transition metals missed by 0.4 eV per atom on average, and a compound carries its elements' errors in proportion.", "A label such as K1 counts that element's sites, in the structure's order.", "The formation energy is relative to bcc K, fcc Ag and F₂ molecules.", "r²SCAN can choose the wrong magnetic order, or give one to a crystal that really has none."], "caution": "Some of these results are doubtful; see the notes after them.", "structure": {"cell": {"a": 7.235, "b": 7.674, "c": 7.046, "beta": 108.97}, "sites": [["K", "2a", 0, 0, 0], ["K", "4b", 0.1108, 0.2631, 0.549], ["Ag", "2a", 0.4976, 0, 0.0626], ["F", "2a", 0.3763, 0, 0.3029], ["F", "2a", 0.6071, 0, 0.8208], ["F", "2a", 0.9078, 0, 0.6146], ["F", "4b", 0.1755, 0.3208, 0.2029], ["F", "4b", 0.3177, 0.1765, 0.9188]], "relaxed_in": "r²SCAN", "before_relaxation": {"source": "a calculated one from the Alexandria database", "space_group": "Cm", "cell": {"a": 8.786, "b": 8.336, "c": 6.781, "beta": 120.76}, "sites": [["K", "2a", 0, 0, 0], ["K", "4b", 0.0087, 0.2751, 0.5173], ["Ag", "2a", 0.4973, 0, 0.0103], ["F", "2a", 0.3478, 0, 0.1828], ["F", "2a", 0.6565, 0, 0.8522], ["F", "2a", 0.9622, 0, 0.6115], ["F", "4b", 0.1378, 0.3211, 0.2247], ["F", "4b", 0.3554, 0.1729, 0.7872]]}}, "values": {"formation_energy_eV_per_atom": -2.136, "energy_above_hull_meV_per_atom": 43, "cohesive_energy_eV_per_atom": 3.19, "band_gap_eV": 0.77, "gap_is_direct": false, "least_direct_gap_eV": 0.8, "density_g_per_cm3": 3.22, "volume_Å3_per_atom": 16.82, "magnetic_order": "ferromagnetic", "kind_of_order_is_decided_in_this_method": false, "net_moment_μB_per_formula_unit": 1.0, "dimensions_of_bonding": 3, "is_polar": true, "nearest_neighbours_Å": {"Ag–F": 1.92, "K–F": 2.58}, "neighbours": {"K1": "11 F (9 at 2.58 to 2.92 and 2 at 3.41 Å)", "K2": "7 F (6 at 2.62 to 2.74 and 1 at 3.36 Å) [1 more F at 3.60 Å]", "Ag": "6 F (4 at 1.92, 1 at 2.10 and 1 at 2.15 Å) [AgF₆ octahedron, uneven bonds, angles 87 to 93°]", "F1, F2 and F5": "1 Ag at 1.92 to 2.15 Å and 3 K at 2.63 to 2.88 Å", "F3": "5 K (1 at 2.58, 2 at 2.62 and 2 at 2.74 Å)", "F4": "1 Ag at 1.92 Å and 4 K (2 at 2.67 to 2.92 and 2 at 3.36 to 3.41 Å)"}, "shortest_distances_of_other_pairs_Å": {"K–Ag": 3.48, "K–K": 3.62}, "lowest_mixture_of_other_formulas": [{"formula": "K2AgF6", "space_group": "C2/m", "share_of_atoms": 0.818, "formation_energy_eV_per_atom": -2.013, "structure_is_from": "Alexandria"}, {"formula": "KF", "space_group": "Fm-3m", "share_of_atoms": 0.182, "formation_energy_eV_per_atom": -2.929, "structure_is_from": "the Materials Project"}], "energy_above_that_mixture_meV_per_atom": 43}, "notes_on_the_results": {"notes": ["DFT reaches this structure both by itself and after a learned potential has taken the relaxation's first steps. No distortion of lower symmetry was looked for, except any that an order of spins or orbitals brings, so the crystal may be unstable against one.", "Another state ties with parallel spins, which are shown by convention.", "The lowest orders that were compared lie within 1 meV per magnetic atom of each other, so in this method the crystal would order only below about 10 K, if at all, unless other pairs of spins couple more strongly.", "The crystal's relaxation moved far from the starting structure.", "The magnetic order is undecided, since the lowest states are too close to rank with confidence.", "The band gap runs from the top of the valence bands at Γ in the minority spin to the bottom of the conduction bands at the zone-boundary point k = (0.5, 0.5, 0) in the other. The least direct gap within one spin lies at a point near k = (0.39, 0.55, 0.05). Here k is in the reciprocal axes of the conventional cell.", "Without a U, the gap in r²SCAN of a compound with moments on an open d shell can be several times too narrow."]}, "run_times": {"relaxation_and_ground_state": ["The learned potential PET-MAD, first guess at the structure, which DFT may not use (11 atoms): 15 s on 4 vCPUs (AMD EPYC).", "r²SCAN single point, 7 runs (11 atoms): from 13 s (96 k-points, light settings) to 38 s (63 k-points, spin-polarised) on 4 vCPUs (Intel Xeon), summing to 3.0 min.", "r²SCAN single point, 16 runs (spin-polarised): from 6 s (22 atoms, 48 k-points, light settings) to 33 s (22 atoms, 120 k-points) on 16 vCPUs, summing to 4.0 min.", "r²SCAN relaxation, 3 runs (11 atoms, spin-polarised): from 6 s (60 k-points, 2 steps) to 42 s (72 k-points, 12 steps) on 16 vCPUs, summing to 59 s.", "r²SCAN single point with band energies, 2 runs (11 atoms, 240 k-points, spin-polarised): 19 s (bands at 218 k-points) and 21 s (bands at 43 k-points) on 16 vCPUs.", "Together these used 1.7 vCPU-hours."]}}